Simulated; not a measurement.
{"formula": "Sr2B2O5", "space_group": "P2_1/c", "property": "infrared spectrum", "method": {"name": "r²SCAN, from the harmonic vibrations at Γ and the Born charges", "program": "dft", "known_error": "In our tests of r²SCAN on 200 measured infrared and Raman lines of 41 crystals, half of the frequencies were within 1.6% and nine in ten within 7%, soft ones worst, but no intensity was compared with a measurement."}, "notes": ["By symmetry, the optical modes are 27Ag + 27Bg, seen in Raman spectra alone; and 26Au + 25Bu, seen in infrared spectra alone.", "Only a few kinds of bond are examined in naming a mode's motion, so it may also stretch others.", "The lines are at their harmonic, transverse frequencies. Stability away from Γ wasn't calculated. Intensities are areas, averaged over directions and for a mole of the formula as it's written. A relative one has the largest as 100, and is null where symmetry forbids the line. Brackets give the direction of the field that is absorbed. Only the main shares of the kinetic energy are given.", "The remaining notes are on the crystal's structure and ground state.", "The gap in r²SCAN is typically 20 to 30% too narrow, by our tests."], "caution": "Some of these results are doubtful; see the notes after them.", "values": {"infrared_active_lines": 51, "strongest_line_cm-1": 1379, "its_intensity_km_per_mol": 1834, "total_intensity_km_per_mol": 6526, "highest_polar_longitudinal_frequency_cm-1": 1491, "lines": [{"frequency_cm-1": 61, "symmetry": "Ag", "relative_intensity": null, "raman_active": true, "kinetic_energy": "Sr 71%, O 25%"}, {"frequency_cm-1": 65, "symmetry": "Bg", "relative_intensity": null, "raman_active": true, "kinetic_energy": "Sr 79%, O 18%"}, {"frequency_cm-1": 71, "symmetry": "Au (∥ b)", "relative_intensity": 0, "raman_active": false, "kinetic_energy": "Sr 65%, O 27%"}, {"frequency_cm-1": 75, "symmetry": "Bg", "relative_intensity": null, "raman_active": true, "kinetic_energy": "Sr 59%, O 35%"}, {"frequency_cm-1": 79, "symmetry": "Bu (⊥ b)", "relative_intensity": 0, "raman_active": false, "kinetic_energy": "Sr 64%, O 28%"}, {"frequency_cm-1": 87, "symmetry": "Ag", "relative_intensity": null, "raman_active": true, "kinetic_energy": "Sr 72%, O 23%"}, {"frequency_cm-1": 100, "symmetry": "Bg", "relative_intensity": null, "raman_active": true, "kinetic_energy": "Sr 79%, O 19%"}, {"frequency_cm-1": 108, "symmetry": "Au (∥ b)", "relative_intensity": 0, "raman_active": false, "kinetic_energy": "Sr 75%, O 22%"}, {"frequency_cm-1": 111, "symmetry": "Ag", "relative_intensity": null, "raman_active": true, "kinetic_energy": "Sr 89%"}, {"frequency_cm-1": 113, "symmetry": "Au (∥ b)", "relative_intensity": 1, "raman_active": false, "kinetic_energy": "Sr 69%, O 28%"}, {"frequency_cm-1": 117, "symmetry": "Bu (⊥ b)", "relative_intensity": 0, "raman_active": false, "kinetic_energy": "Sr 72%, O 24%"}, {"frequency_cm-1": 119, "symmetry": "Ag", "relative_intensity": null, "raman_active": true, "kinetic_energy": "Sr 70%, O 27%"}, {"frequency_cm-1": 119, "symmetry": "Bg", "relative_intensity": null, "raman_active": true, "kinetic_energy": "O 52%, Sr 41%"}, {"frequency_cm-1": 120, "symmetry": "Au (∥ b)", "relative_intensity": 0, "raman_active": false, "kinetic_energy": "Sr 92%"}, {"frequency_cm-1": 124, "symmetry": "Ag", "relative_intensity": null, "raman_active": true, "kinetic_energy": "O 57%, Sr 35%"}, {"frequency_cm-1": 127, "symmetry": "Bu (⊥ b)", "relative_intensity": 0, "raman_active": false, "kinetic_energy": "Sr 90%"}, {"frequency_cm-1": 130, "symmetry": "Bg", "relative_intensity": null, "raman_active": true, "kinetic_energy": "Sr 68%, O 29%"}, {"frequency_cm-1": 133, "symmetry": "Bg", "relative_intensity": null, "raman_active": true, "kinetic_energy": "Sr 47%, O 47%"}, {"frequency_cm-1": 154, "symmetry": "Au (∥ b)", "relative_intensity": 2, "raman_active": false, "kinetic_energy": "O 68%, Sr 24%"}, {"frequency_cm-1": 160, "symmetry": "Bu (⊥ b)", "relative_intensity": 5, "raman_active": false, "kinetic_energy": "O 55%, Sr 35%"}, {"frequency_cm-1": 161, "symmetry": "Ag", "relative_intensity": null, "raman_active": true, "kinetic_energy": "Sr 63%, O 33%"}, {"frequency_cm-1": 162, "symmetry": "Au (∥ b)", "relative_intensity": 0, "raman_active": false, "kinetic_energy": "O 48%, Sr 46%"}, {"frequency_cm-1": 165, "symmetry": "Ag", "relative_intensity": null, "raman_active": true, "kinetic_energy": "O 69%, Sr 22%"}, {"frequency_cm-1": 174, "symmetry": "Bu (⊥ b)", "relative_intensity": 3, "raman_active": false, "kinetic_energy": "Sr 53%, O 42%"}, {"frequency_cm-1": 179, "symmetry": "Bg", "relative_intensity": null, "raman_active": true, "kinetic_energy": "Sr 57%, O 38%"}, {"frequency_cm-1": 184, "symmetry": "Ag", "relative_intensity": null, "raman_active": true, "kinetic_energy": "Sr 78%, O 20%"}, {"frequency_cm-1": 185, "symmetry": "Bu (⊥ b)", "relative_intensity": 2, "raman_active": false, "kinetic_energy": "O 54%, Sr 41%"}, {"frequency_cm-1": 188, "symmetry": "Bg", "relative_intensity": null, "raman_active": true, "kinetic_energy": "O 54%, Sr 37%"}, {"frequency_cm-1": 188, "symmetry": "Au (∥ b)", "relative_intensity": 0, "raman_active": false, "kinetic_energy": "O 78%"}, {"frequency_cm-1": 193, "symmetry": "Ag", "relative_intensity": null, "raman_active": true, "kinetic_energy": "O 61%, Sr 29%"}, {"frequency_cm-1": 200, "symmetry": "Ag", "relative_intensity": null, "raman_active": true, "kinetic_energy": "O 69%, Sr 27%"}, {"frequency_cm-1": 201, "symmetry": "Bu (⊥ b)", "relative_intensity": 12, "raman_active": false, "kinetic_energy": "O 50%, Sr 43%"}, {"frequency_cm-1": 203, "symmetry": "Au (∥ b)", "relative_intensity": 0, "raman_active": false, "kinetic_energy": "Sr 80%, O 17%"}, {"frequency_cm-1": 204, "symmetry": "Bg", "relative_intensity": null, "raman_active": true, "kinetic_energy": "O 82%", "motion": "bends B₂O₅ groups"}, {"frequency_cm-1": 207, "symmetry": "Bg", "relative_intensity": null, "raman_active": true, "kinetic_energy": "O 63%, Sr 29%"}, {"frequency_cm-1": 212, "symmetry": "Bu (⊥ b)", "relative_intensity": 6, "raman_active": false, "kinetic_energy": "O 88%"}, {"frequency_cm-1": 215, "symmetry": "Ag", "relative_intensity": null, "raman_active": true, "kinetic_energy": "O 80%"}, {"frequency_cm-1": 224, "symmetry": "Bg", "relative_intensity": null, "raman_active": true, "kinetic_energy": "O 53%, Sr 41%"}, {"frequency_cm-1": 226, "symmetry": "Au (∥ b)", "relative_intensity": 5, "raman_active": false, "kinetic_energy": "O 76%, Sr 15%"}, {"frequency_cm-1": 230, "symmetry": "Au (∥ b)", "relative_intensity": 0, "raman_active": false, "kinetic_energy": "O 85%"}, {"frequency_cm-1": 231, "symmetry": "Bu (⊥ b)", "relative_intensity": 0, "raman_active": false, "kinetic_energy": "O 61%, Sr 31%"}, {"frequency_cm-1": 232, "symmetry": "Ag", "relative_intensity": null, "raman_active": true, "kinetic_energy": "O 90%"}, {"frequency_cm-1": 235, "symmetry": "Au (∥ b)", "relative_intensity": 14, "raman_active": false, "kinetic_energy": "O 63%, Sr 26%"}, {"frequency_cm-1": 244, "symmetry": "Bg", "relative_intensity": null, "raman_active": true, "kinetic_energy": "O 73%, Sr 19%", "motion": "turns B₂O₅ groups"}, {"frequency_cm-1": 244, "symmetry": "Ag", "relative_intensity": null, "raman_active": true, "kinetic_energy": "O 71%, Sr 16%"}, {"frequency_cm-1": 246, "symmetry": "Bu (⊥ b)", "relative_intensity": 10, "raman_active": false, "kinetic_energy": "O 80%, Sr 15%"}, {"frequency_cm-1": 249, "symmetry": "Bg", "relative_intensity": null, "raman_active": true, "kinetic_energy": "O 87%"}, {"frequency_cm-1": 251, "symmetry": "Au (∥ b)", "relative_intensity": 0, "raman_active": false, "kinetic_energy": "O 86%"}, {"frequency_cm-1": 255, "symmetry": "Bu (⊥ b)", "relative_intensity": 0, "raman_active": false, "kinetic_energy": "O 84%", "motion": "turns B₂O₅ groups"}, {"frequency_cm-1": 259, "symmetry": "Ag", "relative_intensity": null, "raman_active": true, "kinetic_energy": "O 90%", "motion": "bends B₂O₅ groups"}, {"frequency_cm-1": 264, "symmetry": "Au (∥ b)", "relative_intensity": 0, "raman_active": false, "kinetic_energy": "O 87%"}, {"frequency_cm-1": 268, "symmetry": "Bu (⊥ b)", "relative_intensity": 0, "raman_active": false, "kinetic_energy": "O 95%", "motion": "bends B₂O₅ groups"}, {"frequency_cm-1": 271, "symmetry": "Bg", "relative_intensity": null, "raman_active": true, "kinetic_energy": "O 83%"}, {"frequency_cm-1": 286, "symmetry": "Ag", "relative_intensity": null, "raman_active": true, "kinetic_energy": "O 81%"}, {"frequency_cm-1": 287, "symmetry": "Au (∥ b)", "relative_intensity": 1, "raman_active": false, "kinetic_energy": "O 85%"}, {"frequency_cm-1": 302, "symmetry": "Bg", "relative_intensity": null, "raman_active": true, "kinetic_energy": "O 78%", "motion": "shifts B₂O₅ groups"}, {"frequency_cm-1": 313, "symmetry": "Bu (⊥ b)", "relative_intensity": 2, "raman_active": false, "kinetic_energy": "O 82%", "motion": "turns B₂O₅ groups"}, {"frequency_cm-1": 432, "symmetry": "Bu (⊥ b)", "relative_intensity": 0, "raman_active": false, "kinetic_energy": "O 90%", "motion": "bends B₂O₅ groups"}, {"frequency_cm-1": 435, "symmetry": "Ag", "relative_intensity": null, "raman_active": true, "kinetic_energy": "O 90%", "motion": "bends B₂O₅ groups"}, {"frequency_cm-1": 445, "symmetry": "Au (∥ b)", "relative_intensity": 0, "raman_active": false, "kinetic_energy": "O 87%", "motion": "bends B₂O₅ groups"}, {"frequency_cm-1": 448, "symmetry": "Bg", "relative_intensity": null, "raman_active": true, "kinetic_energy": "O 87%", "motion": "bends B₂O₅ groups"}, {"frequency_cm-1": 454, "symmetry": "Ag", "relative_intensity": null, "raman_active": true, "kinetic_energy": "O 86%", "motion": "bends B₂O₅ groups"}, {"frequency_cm-1": 460, "symmetry": "Bu (⊥ b)", "relative_intensity": 0, "raman_active": false, "kinetic_energy": "O 86%", "motion": "bends B₂O₅ groups"}, {"frequency_cm-1": 460, "symmetry": "Au (∥ b)", "relative_intensity": 0, "raman_active": false, "kinetic_energy": "O 88%", "motion": "bends B₂O₅ groups"}, {"frequency_cm-1": 470, "symmetry": "Bg", "relative_intensity": null, "raman_active": true, "kinetic_energy": "O 85%", "motion": "bends B₂O₅ groups"}, {"frequency_cm-1": 615, "symmetry": "Ag", "relative_intensity": null, "raman_active": true, "kinetic_energy": "O 83%, B 17%", "motion": "bends B₂O₅ groups"}, {"frequency_cm-1": 616, "symmetry": "Bg", "relative_intensity": null, "raman_active": true, "kinetic_energy": "O 81%, B 18%", "motion": "bends B₂O₅ groups"}, {"frequency_cm-1": 618, "symmetry": "Bu (⊥ b)", "relative_intensity": 9, "raman_active": false, "kinetic_energy": "O 81%, B 19%", "motion": "bends B₂O₅ groups"}, {"frequency_cm-1": 621, "symmetry": "Au (∥ b)", "relative_intensity": 0, "raman_active": false, "kinetic_energy": "O 84%, B 16%", "motion": "bends B₂O₅ groups"}, {"frequency_cm-1": 648, "symmetry": "Bg", "relative_intensity": null, "raman_active": true, "kinetic_energy": "O 90%", "motion": "bends B₂O₅ groups"}, {"frequency_cm-1": 650, "symmetry": "Ag", "relative_intensity": null, "raman_active": true, "kinetic_energy": "O 89%", "motion": "bends B₂O₅ groups"}, {"frequency_cm-1": 652, "symmetry": "Au (∥ b)", "relative_intensity": 0, "raman_active": false, "kinetic_energy": "O 90%", "motion": "bends B₂O₅ groups"}, {"frequency_cm-1": 657, "symmetry": "Bu (⊥ b)", "relative_intensity": 2, "raman_active": false, "kinetic_energy": "O 90%", "motion": "bends B₂O₅ groups"}, {"frequency_cm-1": 720, "symmetry": "Bu (⊥ b)", "relative_intensity": 13, "raman_active": false, "kinetic_energy": "B 77%, O 23%", "motion": "bends B₂O₅ groups"}, {"frequency_cm-1": 723, "symmetry": "Au (∥ b)", "relative_intensity": 0, "raman_active": false, "kinetic_energy": "B 77%, O 23%", "motion": "bends B₂O₅ groups"}, {"frequency_cm-1": 730, "symmetry": "Au (∥ b)", "relative_intensity": 0, "raman_active": false, "kinetic_energy": "B 81%, O 19%", "motion": "bends B₂O₅ groups"}, {"frequency_cm-1": 734, "symmetry": "Bu (⊥ b)", "relative_intensity": 1, "raman_active": false, "kinetic_energy": "B 80%, O 20%", "motion": "bends B₂O₅ groups"}, {"frequency_cm-1": 741, "symmetry": "Ag", "relative_intensity": null, "raman_active": true, "kinetic_energy": "B 84%, O 16%", "motion": "bends B₂O₅ groups"}, {"frequency_cm-1": 742, "symmetry": "Bg", "relative_intensity": null, "raman_active": true, "kinetic_energy": "B 84%, O 16%", "motion": "bends B₂O₅ groups"}, {"frequency_cm-1": 760, "symmetry": "Bg", "relative_intensity": null, "raman_active": true, "kinetic_energy": "B 73%, O 27%", "motion": "bends B₂O₅ groups"}, {"frequency_cm-1": 760, "symmetry": "Ag", "relative_intensity": null, "raman_active": true, "kinetic_energy": "B 73%, O 27%", "motion": "bends B₂O₅ groups"}, {"frequency_cm-1": 787, "symmetry": "Ag", "relative_intensity": null, "raman_active": true, "kinetic_energy": "O 78%, B 22%", "motion": "stretches B–O symmetrically"}, {"frequency_cm-1": 794, "symmetry": "Bu (⊥ b)", "relative_intensity": 0, "raman_active": false, "kinetic_energy": "O 80%, B 20%", "motion": "stretches B–O symmetrically"}, {"frequency_cm-1": 794, "symmetry": "Au (∥ b)", "relative_intensity": 0, "raman_active": false, "kinetic_energy": "O 81%, B 19%", "motion": "stretches B–O symmetrically"}, {"frequency_cm-1": 795, "symmetry": "Bg", "relative_intensity": null, "raman_active": true, "kinetic_energy": "O 79%, B 21%", "motion": "stretches B–O symmetrically"}, {"frequency_cm-1": 1011, "symmetry": "Bg", "relative_intensity": null, "raman_active": true, "kinetic_energy": "O 96%", "motion": "stretches B–O"}, {"frequency_cm-1": 1012, "symmetry": "Au (∥ b)", "relative_intensity": 0, "raman_active": false, "kinetic_energy": "O 98%", "motion": "stretches B–O"}, {"frequency_cm-1": 1012, "symmetry": "Bu (⊥ b)", "relative_intensity": 3, "raman_active": false, "kinetic_energy": "O 96%", "motion": "stretches B–O"}, {"frequency_cm-1": 1013, "symmetry": "Ag", "relative_intensity": null, "raman_active": true, "kinetic_energy": "O 97%", "motion": "stretches B–O"}, {"frequency_cm-1": 1120, "symmetry": "Bu (⊥ b)", "relative_intensity": 95, "raman_active": false, "kinetic_energy": "B 57%, O 43%", "motion": "stretches B–O"}, {"frequency_cm-1": 1123, "symmetry": "Bg", "relative_intensity": null, "raman_active": true, "kinetic_energy": "B 57%, O 43%", "motion": "stretches B–O"}, {"frequency_cm-1": 1130, "symmetry": "Ag", "relative_intensity": null, "raman_active": true, "kinetic_energy": "B 58%, O 42%", "motion": "stretches B–O"}, {"frequency_cm-1": 1183, "symmetry": "Au (∥ b)", "relative_intensity": 17, "raman_active": false, "kinetic_energy": "B 62%, O 38%", "motion": "stretches B–O"}, {"frequency_cm-1": 1243, "symmetry": "Ag", "relative_intensity": null, "raman_active": true, "kinetic_energy": "B 66%, O 33%", "motion": "stretches B–O"}, {"frequency_cm-1": 1245, "symmetry": "Bg", "relative_intensity": null, "raman_active": true, "kinetic_energy": "B 67%, O 33%", "motion": "stretches B–O"}, {"frequency_cm-1": 1246, "symmetry": "Bu (⊥ b)", "relative_intensity": 15, "raman_active": false, "kinetic_energy": "B 68%, O 32%", "motion": "stretches B–O symmetrically"}, {"frequency_cm-1": 1274, "symmetry": "Au (∥ b)", "relative_intensity": 9, "raman_active": false, "kinetic_energy": "B 67%, O 33%", "motion": "stretches B–O"}, {"frequency_cm-1": 1344, "symmetry": "Ag", "relative_intensity": null, "raman_active": true, "kinetic_energy": "B 74%, O 26%", "motion": "stretches B–O antisymmetrically"}, {"frequency_cm-1": 1348, "symmetry": "Bu (⊥ b)", "relative_intensity": 6, "raman_active": false, "kinetic_energy": "B 74%, O 26%", "motion": "stretches B–O antisymmetrically"}, {"frequency_cm-1": 1355, "symmetry": "Au (∥ b)", "relative_intensity": 7, "raman_active": false, "kinetic_energy": "B 74%, O 26%", "motion": "stretches B–O antisymmetrically"}, {"frequency_cm-1": 1359, "symmetry": "Ag", "relative_intensity": null, "raman_active": true, "kinetic_energy": "B 75%, O 25%", "motion": "stretches B–O antisymmetrically"}, {"frequency_cm-1": 1363, "symmetry": "Bg", "relative_intensity": null, "raman_active": true, "kinetic_energy": "B 74%, O 26%", "motion": "stretches B–O antisymmetrically"}, {"frequency_cm-1": 1364, "symmetry": "Bg", "relative_intensity": null, "raman_active": true, "kinetic_energy": "B 74%, O 26%", "motion": "stretches B–O antisymmetrically"}, {"frequency_cm-1": 1378, "symmetry": "Bu (⊥ b)", "relative_intensity": 8, "raman_active": false, "kinetic_energy": "B 75%, O 25%", "motion": "stretches B–O antisymmetrically"}, {"frequency_cm-1": 1379, "symmetry": "Au (∥ b)", "relative_intensity": 100, "raman_active": false, "kinetic_energy": "B 75%, O 25%", "motion": "stretches B–O antisymmetrically"}]}, "structure": {"cell": {"a": 7.768, "b": 5.337, "c": 11.877, "beta": 92.86}, "sites": [["Sr", "4e", 0.1186, 0.0459, 0.368], ["Sr", "4e", 0.376, 0.5883, 0.1604], ["B", "4e", 0.1602, 0.0451, 0.0837], ["B", "4e", 0.34, 0.5695, 0.4046], ["O", "4e", 0.0989, 0.5963, 0.6682], ["O", "4e", 0.1461, 0.2029, 0.5718], ["O", "4e", 0.2521, 0.6044, 0.5055], ["O", "4e", 0.3568, 0.1542, 0.8534], ["O", "4e", 0.3932, 0.7133, 0.8577]], "relaxed_in": "r²SCAN", "starting_structure": "a measured one from the Crystallography Open Database"}, "ground_state": {"method": "r²SCAN", "program": "dft", "energy_above_hull_meV_per_atom": 3, "magnetic_order": "none"}, "notes_on_the_results": {"notes": ["The second strongest line, at 1120 cm⁻¹, is 95% as strong as the strongest, so a small error could make them change places.", "The Born charges, as means over directions and each element's atoms, are 2.44 for Sr, 2.04 for B and −1.79 for O. A line's dipole needn't follow from the mean Born charges, since their principal values run from 0.57 to 2.90 for B and from −3.00 to −0.77 for O.", "The remaining notes are on the crystal's structure and ground state.", "Learned potentials relaxed some other structures of this formula and put them higher, and DFT didn't calculate them, so one may still be lower."]}, "run_times": {"this_property": ["r²SCAN DFPT Γ-point phonons, permittivity and Born charges with their ground state (36 atoms, 24 k-points, further k-points of its own for the field's response): 1.9 min on 16 vCPUs (AMD EPYC)."]}}